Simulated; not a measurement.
{"formula": "Y4Mg5Ag", "space_group": "C2/m", "property": "electric field gradients and quadrupole couplings", "method": {"name": "r²SCAN", "program": "dft", "known_error": "In our tests on 74 crystals, 83 quadrupole couplings of various elements lay typically 10% from the measured ones, and within 25% four times in five, though small ones can be far off."}, "notes": ["The gradients are for atoms at rest. Vzz is the tensor's principal value of largest size. A coupling is the size of eQVzz/h, for the isotope's tabulated quadrupole moment Q (Stone, IAEA, INDC(NDS)-0833, 2021). A site's number counts its element's sites in the structure's order."], "caution": "Some of these results are doubtful; see the notes after them.", "structure": {"cell": {"a": 15.661, "b": 5.206, "c": 6.592, "beta": 106.15}, "sites": [["Y", "4i", 0.1887, 0, 0.7935], ["Y", "4i", 0.405, 0, 0.6013], ["Mg", "2a", 0, 0, 0], ["Mg", "4i", 0.1976, 0, 0.2904], ["Mg", "4i", 0.3991, 0, 0.0753], ["Ag", "2c", 0, 0, 0.5]], "relaxed_in": "r²SCAN", "starting_structure": "a calculated one from the Alexandria database"}, "values": {"sites": {"Y1": {"Vzz_1e21_V_per_m2": -3.16, "asymmetry": 0.16}, "Y2": {"Vzz_1e21_V_per_m2": 2.24, "asymmetry": 0.83}, "Mg1": {"Vzz_1e21_V_per_m2": 0.78, "asymmetry": 0.23, "Vzz_axis": "towards a neighbouring Ag", "isotope": "25Mg", "quadrupole_coupling_size_MHz": 3.74, "highest_NQR_line_MHz": 1.11}, "Mg2": {"Vzz_1e21_V_per_m2": 0.39, "asymmetry": 0.22, "Vzz_axis": "along a", "isotope": "25Mg", "quadrupole_coupling_size_MHz": 1.86, "highest_NQR_line_MHz": 0.553}, "Mg3": {"Vzz_1e21_V_per_m2": 0.37, "asymmetry": 0.31, "Vzz_axis": "along b", "isotope": "25Mg", "quadrupole_coupling_size_MHz": 1.79, "highest_NQR_line_MHz": 0.527}, "Ag": {"Vzz_1e21_V_per_m2": 4.11, "asymmetry": 0.11}}}, "ground_state": {"method": "r²SCAN", "program": "dft", "energy_above_hull_meV_per_atom": 48, "magnetic_order": "none"}, "notes_on_the_results": {"notes": ["At Y1, Y2 and Ag, a coarser mesh of k-points may change the gradient by up to a quarter, or by 0.04 × 10²¹ V/m² where it is small.", "Where the asymmetry is near 1, Vzz's sign and axis say little."]}, "run_times": {"this_property": ["r²SCAN single point with electric field gradients, 2 runs (10 atoms): 16 s (800 k-points) and 30 s (1,600 k-points) on 16 vCPUs (AMD EPYC)."]}}